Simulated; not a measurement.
{"step": "Al(CH3CH(CH2)CH3)* → Al* + CH3CH(CH2)CH3*", "abbreviations": {"CH3CH(CH2)CH3": "isobutyl, C4H9"}, "face": "RuAl(100)", "about": "Part of a network of reactions for the thermal atomic layer deposition of RuAl on itself. The slab was cut from the crystal at rev-vdW-DF2's lattice (a = 2.993 Å), and is 8.8 Å thick, with its lowest 57% of atoms held and Al outermost. In rev-vdW-DF2 it had the lowest surface energy of 8 endings of 5 low-index faces that aren't polar, each in its smallest cell, at chemical potentials midway between those of the film's equilibria with its two neighbouring solids. In rev-vdW-DF2's tests of this slab with Cl, CO and an adatom, a finer k-mesh than the energies' moved an energy of adsorption by up to 0.02 eV (0.9%), a wider cell (where the site was the same) by 0.02 eV (0.9%), and more held layers by 0.02 eV (1.2%), where the percentages are of those energies' mean size.", "method": "Plane-wave PAW DFT in our DFT code. rev-vdW-DF2 made the structures and vibrations, from starts that learned potentials proposed, and r²SCAN+rVV10, optB88-vdW and RPBE are single points on those structures. optB88-vdW is close kin to rev-vdW-DF2, so their agreement shows little, and RPBE has no dispersion, so it binds large fragments too weakly. A star marks what is adsorbed. Each fragment is alone in its cell on a clean face, where a film that grows is crowded and rough. Energies are electronic, with no zero-point energy unless they say so. The slab is Al48Ru36, with its lowest 48 atoms held, in a cell of 1.07 nm² by 27.5 Å, with a dipole correction. Its k-mesh is 2×2 shifted for structures and 3×3 for energies, which are extrapolated from a Gaussian smearing of 0.2 eV. Each energy had a search for lower electronic states. rev-vdW-DF2's also tested for a magnet, and the other methods have spin only where it found one. Wavenumbers are with the slab held still, so by the reduced mass the stretch of a bond to one of its atoms is too low, by up to about half where that atom is much the lighter. Reactants and products are each at their lowest found, and apart, from runs that aren't among those timed here. Atoms count as bonded within 1.22 times the sum of their covalent radii plus 0.1 Å, and hollows of different stacking aren't told apart.", "search": "The learned potential PET-MAD began 18 scans and 40 guesses with the bonds half made, and refined the lowest, which it also tried at 24 other places. Another learned potential climbed from 32 copies of the lowest tops. DFT tried 3 of the lowest paths, and a lower one may exist. Moves between sites and conformers are taken to be faster than the step. One calculator jumped between all these structures, which is the likely cause of any warning on its trajectory's energy.", "known_errors": ["Against 15 barriers of small molecules on Ru, Rh, Ir and NiAl, derived from measurements (three are those of functionals that match molecular beams, one of them RPBE), the mean absolute error was 0.41 eV (46% of the mean size) in rev-vdW-DF2, 0.50 (55%) in r²SCAN+rVV10, 0.35 (39%) in optB88-vdW and 0.16 (18%) in RPBE. On average rev-vdW-DF2 put the 7 from the gas 0.56 eV (77%) too low, the 5 splittings on the surface 0.29 eV (31%) too low and the 3 recombinations 0.28 eV (22%) too high. In rev-vdW-DF2, 29 differences between them of over 0.2 eV (0.87 on average) were 58% off, and 86% had the right sign. So rev-vdW-DF2 missed our pass mark (0.2 eV and 25%, with differences under 50% off and 85% right in sign). RPBE met it. Trends between faces are barely tested. No measured case had a halogen, a precursor or a large ligand, or was on Mo or a silicide.", "In all 26 whole reactions that were checked against tabulated enthalpies (of metal halides, carbonyls and RuO₄), all four methods put the way from the gaseous precursor to the film too far uphill, by a mean 1.6 to 1.9 eV a molecule (47% to 57% of the mean size). Their spread doesn't show this error, and how it's shared among the steps is unknown.", "A random 162 steps were searched again on PET-MAD alone, about three times as hard and from another seed. In rev-vdW-DF2 its top was over 0.1 eV lower (about 14% of a typical barrier) in 24, and that much higher in 11. Only 10 of the lower ones were converged saddles that lead to the products, and those were at most 0.5 eV lower.", "As a test of the program alone, VASP made r²SCAN+rVV10 single points on the same structures for 1099 steps of smaller fragments without spin. Its barriers differed from our DFT code's by a mean 0.004 eV (0.6% of their mean size), and by at most 0.03."], "outcome": "The top is a saddle that was converged on DFT's forces, with a negative curvature along its mode. DFT relaxations from its two sides gave the structures before and after it. Those could stop at 0.05 eV/Å, so either may be a shelf and no true minimum.", "top_above_the_reactants_eV": {"rev-vdW-DF2": 0.13, "r²SCAN+rVV10": 0.36, "optB88-vdW": 0.05, "RPBE": 0.23, "range": "0.31 eV, 161% of their mean size (0.31 eV without RPBE)"}, "reaction_energy_eV": {"rev-vdW-DF2": -0.26, "r²SCAN+rVV10": -0.08, "optB88-vdW": -0.33, "RPBE": -0.33, "range": "0.25 eV, 100% of their mean size (0.25 eV without RPBE)", "signs": "agree"}, "rates": {"about": "By transition-state theory, at kT/h over the highest in free energy of the top and the two sides, with no tunnelling, diffusion or count of equivalent paths. Where two fragments meet, a constant is per site, and is to be multiplied by both coverages. The adsorbate's atoms vibrate harmonically on a rigid slab, with imaginary modes and those under 50 cm⁻¹ raised to that, which understates the entropy of what is loosely bound.", "°C": [200, 300, 400], "forward": {"rev-vdW-DF2_zero_point_change_to_the_top_eV": -0.03, "rev-vdW-DF2_prefactor_over_the_top_at_300_°C_per_s": "2.2e+12", "log10_rate_constant_per_s": {"rev-vdW-DF2": [11.2, 11.4, 11.6], "r²SCAN+rVV10": [8.8, 9.4, 9.8], "optB88-vdW": [12.0, 12.1, 12.1], "RPBE": [10.1, 10.5, 10.8], "range": [3.2, 2.7, 2.3], "range_without_RPBE": [3.2, 2.7, 2.3]}}, "backward": {"rev-vdW-DF2_zero_point_change_to_the_top_eV": -0.01, "rev-vdW-DF2_prefactor_over_the_top_at_300_°C_per_s": "1.9e+12", "log10_rate_constant_per_s": {"rev-vdW-DF2": [8.3, 9.0, 9.5], "r²SCAN+rVV10": [7.7, 8.5, 9.1], "optB88-vdW": [8.3, 9.0, 9.5], "RPBE": [6.4, 7.5, 8.2], "range": [1.9, 1.5, 1.3], "range_without_RPBE": [0.6, 0.5, 0.4]}}}, "in_rev-vdW-DF2": {"apart": {"Al(CH3CH(CH2)CH3)*": "Al to 4 Al and 1 Ru; C to 1 Al", "Al*": "Al to 4 Al", "CH3CH(CH2)CH3*": "C to 1 Al"}, "along_the_path": {"before": {"eV_against_the_top_on_the_structures_mesh": -0.12, "parting_Al1–C2_Å": 2.18, "bonded": "Al to 4 Al and 1 Ru; C to 1 Al"}, "top": {"eV_against_the_top_on_the_structures_mesh": 0.0, "parting_Al1–C2_Å": 3.2, "bonded": "Al to 2 Al; C to 1 Al"}, "after": {"eV_against_the_top_on_the_structures_mesh": -0.42, "parting_Al1–C2_Å": 4.88, "bonded": "Al to 4 Al; C to 1 Al"}}, "at_the_top": {"bonds_to_the_slab_Å": {"Al1–Al(s)": [2.6, 2.62], "C2–Al(s)": [2.06]}, "own_bonds_Å": {"C2–C5": 1.53, "C5–C7": 1.53, "C5–C11": 1.53}, "bader_charge_e": -0.89, "bader_charges_e": {"Al1": -0.04, "C2": -0.63, "C5": 0.08, "C7": 0.02, "C11": 0.03}, "work_function_eV": {"clean": 3.36, "with_it": 3.77}, "largest_move_of_a_slab_atom_Å": 0.32, "wavenumbers_cm-1": "39i 49 58 80 120 157 178 203 237 237 306 365 397 538 563 799 878 932 938 976 1029 1117 1151 1158 1244 1256 1341 1358 1370 1425 1429 1441 1446 2526 2835 2867 2916 2921 2979 2986 2988 2992", "structure_Å": "Al1 0.00 0.00 2.03; C2 2.94 1.22 2.33; H3 3.28 2.27 2.41; H4 2.06 1.18 3.01; C5 4.02 0.29 2.90; H6 4.70 -0.04 2.05; C7 3.45 -1.00 3.49; H8 2.83 -0.77 4.37; H9 2.80 -1.52 2.77; H10 4.25 -1.69 3.81; C11 4.96 0.99 3.89; H12 5.43 1.87 3.42; H13 4.39 1.34 4.76; H14 5.75 0.31 4.25; Al(s) -1.70 0.33 0.06; Al(s) 0.95 -1.46 0.10; Al(s) 2.55 1.06 0.32"}}, "run_times": ["a search for a fragment's poses with the learned potential PET-MAD (98 atoms): 743 s on 16 vCPUs (AMD EPYC).", "a search for a step's saddles with the learned potential PET-MAD (98 atoms): 1,051 s on 16 vCPUs (AMD EPYC).", "rev-vdW-DF2 search for a saddle and its ends in our DFT code, with the learned potential PET-MAD choosing the steps (98 atoms): 999 s on 16 vCPUs (AMD EPYC).", "rev-vdW-DF2 relaxation of a slab in our DFT code (84 atoms): 28 s on 16 vCPUs (AMD EPYC).", "rev-vdW-DF2 single point on a slab in our DFT code, with a search for lower electronic states, 3 runs (84 to 98 atoms): 16 to 342 s each on 16 vCPUs (AMD EPYC).", "r²SCAN+rVV10 single point on a slab in our DFT code, with a search for lower electronic states, 2 runs (84 to 98 atoms): 105 to 156 s each on 16 vCPUs (AMD EPYC).", "optB88-vdW single point on a slab in our DFT code, with a search for lower electronic states, 2 runs (84 to 98 atoms): 30 to 59 s each on 16 vCPUs (AMD EPYC).", "RPBE single point on a slab in our DFT code, with a search for lower electronic states, 2 runs (84 to 98 atoms): 25 to 54 s each on 16 vCPUs (AMD EPYC).", "searches for saddles and their ends with a learned potential, and not DFT (98 atoms): 40 s on one shared H100.", "rev-vdW-DF2 force constants of an adsorbate by finite differences in our DFT code, 3 runs (98 atoms): 512 to 567 s each on 16 vCPUs (AMD EPYC)."]}